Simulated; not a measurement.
{"formula": "C18H15NO5", "space_group": "Cc", "property": "spin–orbit splittings at the band edges", "method": {"name": "r²SCAN with spin–orbit coupling", "program": "dft", "known_error": "In our tests on 11 semiconductors with no atom heavier than tellurium, r²SCAN's split-off energies were typically 5% under the measured ones (in Carrier and Wei, arXiv:cond-mat/0403409), while its gaps are usually too narrow, and its spin splittings have had only one test against measurement (Sakano et al., arXiv:1205.3005)."}, "notes": ["The bands, and so the gap, were made self-consistent with spin–orbit coupling, with no atom moved.", "The remaining notes are on the crystal's structure and ground state.", "In a crystal of molecules, the gap in r²SCAN+rVV10 was typically 35 to 45% narrower than by G₀W₀ in our tests."], "values": {"r²SCAN_gap_without_the_coupling_eV": 3.23, "r²SCAN_gap_with_the_coupling_eV": 3.23, "valence_top_at": "Γ", "conduction_bottom_at": "Γ", "valence_spin_splitting_meV": 0, "valence_spin_splitting_coefficient_α_eV_Å": "under 0.05", "conduction_spin_splitting_meV": 0, "conduction_spin_splitting_coefficient_α_eV_Å": "under 0.05"}, "structure": {"cell": {"a": 12.568, "b": 12.665, "c": 9.694, "beta": 102.78}, "sites": [["C", "4a", 0, -0.0103, 0], ["C", "4a", 0.0249, 0.4805, 0.5346], ["C", "4a", 0.0353, 0.0766, 0.0861], ["C", "4a", 0.1137, 0.2944, 0.7187], ["C", "4a", 0.1163, 0.2907, 0.4593], ["C", "4a", 0.1442, 0.4618, 0.5872], ["C", "4a", 0.1657, 0.3422, 0.6027], ["C", "4a", 0.3031, -0.0099, 0.9221], ["C", "4a", 0.3134, 0.4742, 0.5125], ["C", "4a", 0.335, 0.2545, 0.1957], ["C", "4a", 0.3497, 0.3853, 0.5951], ["C", "4a", 0.361, 0.0831, 0.5169], ["C", "4a", 0.3551, 0.0782, 0.8823], ["C", "4a", 0.3898, 0.4643, 0.9637], ["C", "4a", 0.4506, 0.288, 0.2573], ["C", "4a", 0.4597, 0.3607, 0.6331], ["C", "4a", 0.4715, 0.0677, 0.5736], ["C", "4a", 0.4656, 0.0904, 0.9383], ["H", "4a", 0.0578, 0.0593, 0.4615], ["H", "4a", 0.1212, 0.0966, 0.1161], ["H", "4a", 0.1744, 0.4991, 0.691], ["H", "4a", 0.1837, 0.4283, 0.9463], ["H", "4a", 0.217, 0.0222, 0.3778], ["H", "4a", 0.282, 0.2869, 0.2603], ["H", "4a", 0.3199, 0.1521, 0.5451], ["H", "4a", 0.3122, 0.1369, 0.8095], ["H", "4a", 0.3075, 0.2824, 0.0872], ["H", "4a", 0.3274, 0.1686, 0.1967], ["H", "4a", 0.3615, 0.3956, 0.8991], ["H", "4a", 0.4609, 0.3735, 0.2589], ["H", "4a", 0.4824, 0.2567, 0.3629], ["H", "4a", 0.4852, 0.2937, 0.7014], ["H", "4a", 0.5175, 0.1236, 0.6483], ["O", "4a", 0.0165, 0.3242, 0.3905], ["O", "4a", 0.0181, 0.2524, 0.6634], ["O", "4a", 0.1578, 0.298, 0.8429], ["O", "4a", 0.1605, 0.2223, 0.4071], ["O", "4a", 0.2781, 0.3201, 0.6451], ["N", "4a", 0.2022, 0.4969, 0.481]], "relaxed_in": "r²SCAN+rVV10", "starting_structure": "a measured one from the Crystallography Open Database"}, "ground_state": {"method": "r²SCAN+rVV10", "program": "dft", "energy_above_hull_meV_per_atom": 234, "magnetic_order": "none"}, "notes_on_the_results": {"notes": ["Without the coupling, neither edge is a threefold level that lies clear of the other bands, so no split-off energy is given.", "Spins at the valence edge: the band's two branches lie within 1 meV of each other. Near Γ they have no splitting that is linear in k, or one with a coefficient under 0.05 eV Å.", "Spins at the conduction edge: the band's two branches lie within 1 meV of each other. Near Γ they have no splitting that is linear in k, or one with a coefficient under 0.05 eV Å.", "The remaining notes are on the crystal's structure and ground state.", "Its volume ends 7% smaller than in the measured structure from which it began. The calculation leaves out thermal and zero-point expansion."]}, "run_times": {"this_property": ["r²SCAN single point, 2 runs (78 atoms): 26 s (18 k-points) and 57 s (54 k-points) on 16 vCPUs (Intel Xeon).", "r²SCAN single point with band energies, 2 runs (78 atoms, 18 k-points): 80 s (bands at 43 k-points) and 85 s (bands at 58 k-points) on 16 vCPUs (Intel Xeon).", "r²SCAN+SOC single point with band energies (78 atoms, 18 k-points, with a search for the band edges over many further k-points): 3.7 min on 16 vCPUs (Intel Xeon).", "Together these used 2.1 vCPU-hours."]}}